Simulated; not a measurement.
{"formula": "BaNiGa", "space_group": "C2/m", "property": "optical response and colour of a metal", "method": {"name": "r²SCAN+rVV10", "program": "dft", "known_error": "In our tests on 21 metals, its reflectance near 633 nm missed the measured one by 4 percentage points in the median, but by 19 to 28 in copper, TiN and AuAl₂, and in an earlier test by 38 in VN."}, "notes": ["The spectrum is that of independent particles, without local fields or spin–orbit coupling. The free electrons' damping isn't calculated, but taken as 0.1 eV. The transitions between bands are smeared by 0.1 eV, and their lifetimes, which would smooth peaks and dips, are left out.", "A reflectance is a flat surface's at normal incidence, and the colour is that of its mirror reflection in daylight. They and ε are means over polarisations. The film is free-standing and has that mean ε, and the sunlight is AM1.5G. The sphere is far smaller than the wavelength, and a value for a range is a mean over photon energy.", "Local fields would change ε most for light polarised perpendicular to its layers.", "The lowest plasmon is taken as the first energy at which ε₁ rises through zero with an ε₂ under 2, or under 5 if that zero is sharp. The strongest peak of energy loss can lie far higher. Over 8 eV ε₁ often grazes zero, so the plasmon can be many eV wide, and another zero could have counted. Its energy hasn't been tested against measurement."], "structure": {"cell": {"a": 5.921, "b": 6.52, "c": 8.267, "beta": 95.08}, "sites": [["Ba", "4i", 0.2362, 0, 0.2956], ["Ni", "4g", 0, 0.1991, 0], ["Ga", "4i", 0.2939, 0, 0.8938]], "relaxed_in": "r²SCAN+rVV10", "starting_structure": "a calculated one from the Alexandria database"}, "values": {"unscreened_plasma_energy_of_free_electrons_eV": 1.91, "least_unscreened_plasma_energy_over_polarisations_eV": 1.49, "polarisation_of_plasmon_and_onset": "in the direction in which the crystal conducts best", "lowest_plasmon_eV": 10.04, "interband_onset_eV": null, "reflectance_percent": {"450 nm": 43, "550 nm": 47, "633 nm": 51, "650 nm": 52}, "permittivity_at_633_nm": {"ε1": -3.0, "ε2": 13}, "interband_ε2": {"0.5 eV": 53, "0.75 eV": 45, "1 eV": 36, "1.25 eV": 21, "1.5 eV": 17, "2 eV": 12, "3 eV": 7.3, "5 eV": 4.5}, "plasmonic_quality_−ε1/ε2_at_633_nm": 0.23, "colour_CIELAB": {"L*": 75, "a*": 2, "b*": 5, "C*": 6}, "sunlight_absorbed_by_an_opaque_piece_percent": 46, "daylight_through_a_10_nm_film_percent": 38, "width_of_hyperbolic_range_eV": 0.0, "absorption_of_a_small_sphere_in_water_um2_per_um3": {"400 to 700 nm": 26, "700 to 1350 nm": 7.6}, "mean_interband_ε2_from_800_to_2500_nm": 33}, "ground_state": {"method": "r²SCAN+rVV10", "program": "dft", "energy_above_hull_meV_per_atom": 28, "magnetic_order": "none"}, "notes_on_the_results": {"notes": ["The free electrons' plasma energy is 1.91 eV (2.2 along b, 2.0 perpendicular to the bc plane and 1.5 along c). The plasmon is given for light polarised in the direction in which the crystal conducts best. That polarisation's ε₁ first rises through zero at 0.36 eV, but with an ε₂ of 65 that is too damped to count as a plasmon. The lowest zero that is sharp, or has little loss, is the plasmon at 10.04 eV.", "For light polarised in the direction in which the crystal conducts best, the ε₂ of the transitions between bands is already over 1 at 0.3 eV, the lowest energy that is looked at, so no onset is given. A clear window, in which it stays under 1 just above the plasmon, is looked for only where the plasmon lies under 5 eV.", "At 633 nm, by axis, ε is −5.3 + 12i along b, −4.9 + 15i at 8° from a and 1.3 + 12i nearly perpendicular to the ab plane. Depending on the polarisation, the reflectance runs from 43 to 56%, a contrast of 14 points by the unrounded values.", "The absorption of a small sphere of it in water has no strong, clear peak between 0.5 and 5 eV, but rises to 88 μm² per μm³ by 5 eV. The sphere's plasmon needs ε₁ near −3.5 and a small ε₂.", "From 2.39 eV to 3.65 eV, ε₁ is negative for one polarisation and positive for another, and that is the widest of several such stretches. But to count as hyperbolic it has to be larger in size than ε₂ in both, and no such range is 0.05 eV wide. Within that stretch it comes nearest at 2.92 eV, where ε is −4.3 + 7.4i at 18° from a and 2.0 + 7.1i at 13° from c.", "The remaining notes are on the crystal's structure and ground state.", "Another structure of this formula, one built by analogy with a form of LaNiGa, in space group P2_1/c, lies 22 meV per atom below the crystal."]}, "run_times": {"this_property": ["r²SCAN+rVV10 single point with independent-particle optics (6 atoms, 400 k-points, 100-point k-mesh for the optics, 107 bands, k·p interpolation between the k-points): 2.1 min on 4 vCPUs (Intel Xeon)."]}}